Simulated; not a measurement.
{"material": "I4₁/amd Mo₂N(001) on Fm-3m Pd(100)", "family": "joints between two conductors", "design": {"substrate": "Pd", "film": "Mo2N", "fit": 1}, "method": "One abrupt interface between two stoichiometric slabs in vacuum, at 0 K, with the film strained to the substrate. Indices are on the axes of each space group's standard setting. Each crystal was relaxed beforehand in r²SCAN+rVV10 in VASP. The learned potential PET-MAD ranked its faces and endings, and with D3 chose the arrangement, and but for magnetic metals and some other magnets set the film's thinning and inner displacements and each slab's far face, which DFT holds as they are. r²SCAN+rVV10 in our DFT code (PAW, 480 eV, dipole correction) relaxed up to 6 Å on each side of the interface, and the same atoms of each slab alone, for up to three pairs of endings. The values are those of the pair with the highest work of separation less the cost of its two cuts, which is the potential's less what the bare slabs gain in DFT.", "check_against_measurements": {"summary": "The works were compared with published values for 30 pairs. The 6 pairs of solid elements, whose values rest on estimated surface energies, were 0.27 J/m² off (root mean square), but the 24 of a metal on a carbide, nitride or boride, mostly measured as liquid drops and then raised by 28% (the median by which the solid metals' calculated surface energies exceed their liquids' measured surface tensions), were 1.3 J/m² too high on average, and their differences hardly beat predicting none (1.15 against 1.26 J/m²). The work functions of 41 faces, nearly all of elements, were 0.31 eV off, and 0.11 eV too low on average. Works between other compounds, and the distance, are unchecked. About a fifth of the library was added after this comparison: most of its magnets, ordered alloys and semimetals, every crystal of over 24 atoms, and those with Pr, Nd or a noble gas.", "properties": {"work of separation": {"bar": "missed, with an error in a change of 1.18 J/m², against a bar of 0.45 and 1.44 for predicting no change", "least_change_taken_as_resolved": "1.45 J/m²"}, "contact potential": {"bar": "missed, with an error in a change of 0.41 eV, against a bar of 0.30 and 0.82 for predicting no change", "least_change_taken_as_resolved": "0.45 eV"}}}, "warnings": ["Nothing tests how far the two crystals would react in time, or whether this interface could be grown. Other faces, endings or oxygen contents can give very different values."], "substrate": {"formula": "Pd", "space_group": "Fm-3m", "lattice_lengths_A": [3.897, 3.897, 3.897], "face": "(100)", "cells_in_the_ending": 1, "outer_planes_before_relaxing": "Pd, Pd at 1.9 Å", "bare_work_function_eV": 5.18}, "film": {"formula": "Mo2N", "space_group": "I4_1/amd", "lattice_lengths_A": [4.255, 4.255, 7.913], "face": "(001)", "cells_in_the_ending": 1, "outer_planes_before_relaxing": "Mo₂N, Mo₂N at 2.1 Å", "on_the_relaxed_bare_face": "each element's outermost atom lies at a depth of 0.0 Å for N and 0.2 Å for Mo", "note": "The lattice lengths are the unstrained crystal's, and the bare levels the strained film's.", "bare_work_function_eV": 3.68}, "fit": "2 cells of Mo₂N(001) on 5 of Pd(100), with [1-10] along [01-3], in 38.0 Å² and 66 atoms; the film is strained by +2.4% and +2.4% in the plane and −2.0% along its normal", "values": {"work_of_separation_J_per_m2": 3.86, "shortest_distance_across_A": 2.33, "contact_potential_eV": -1.5}, "standard_errors": {}, "definitions": {"work_of_separation_J_per_m2": "The energy to part the interface into two relaxed slabs, with the film still strained.", "shortest_distance_across_A": "The shortest distance between an atom of the substrate and one of the film.", "contact_potential_eV": "The film's work function less the substrate's, on the bare faces that join."}, "search": ["the learned potential PET-MAD, with D3's dispersion, relaxed 32 placings, and has a work of separation of 3.90 J/m² for this one", "Mo₂N ends, before relaxing and in one cell of its face, in Mo₂N, Mo₂N at 2.1 Å"], "other_endings": [], "bonding": "shortest distance across 2.33 Å (N–Pd, the film's atom first); contacts within 1.17 times their covalent radii and 0.7 Å of both atoms' shortest: N–Pd 2.6 per nm² at 2.33 Å, Mo–Pd 26.3 per nm² at 2.44–3.28 Å", "structure": {"cell_A": [[2.756, 5.512, 0.0], [-5.512, 2.756, 0.0], [0.0, 0.0, 35.84]], "symbols": "Pd Pd Pd Pd Pd Pd Pd Pd Pd Pd Pd Pd Pd Pd Pd Pd Pd Pd Pd Pd Pd Pd Pd Pd Pd Pd Pd Pd Pd Pd Mo N Mo Mo N Mo Mo N Mo Mo N Mo Mo N Mo Mo N Mo Mo N Mo Mo N Mo Mo N Mo Mo N Mo Mo N Mo Mo N Mo", "substrate_atoms": 30, "positions_from_the_learned_potential_A": [[-1.38, 4.13, 7.06], [-2.75, 2.76, 8.98], [-1.38, 4.13, 10.91], [-2.76, 2.76, 12.84], [-1.41, 4.13, 14.79], [-2.77, 2.74, 16.75], [-1.38, 6.89, 7.06], [-2.75, 5.51, 8.98], [-1.38, 6.89, 10.91], [-2.76, 5.51, 12.83], [-1.41, 6.91, 14.77], [-2.67, 5.49, 16.96], [-4.13, 4.13, 7.06], [-5.51, 2.76, 8.98], [-4.13, 4.13, 10.91], [-5.51, 2.76, 12.84], [-4.12, 4.15, 14.82], [2.68, 5.53, 16.73], [1.38, 4.13, 7.06], [0.0, 2.76, 8.98], [1.38, 4.13, 10.91], [0.01, 2.76, 12.84], [1.41, 4.07, 14.78], [0.01, 2.77, 16.84], [-1.38, 1.38, 7.06], [0.0, 5.51, 8.98], [-1.38, 1.38, 10.91], [0.0, 5.51, 12.87], [-1.34, 1.42, 14.75], [0.03, 5.52, 16.54], [-3.71, 2.42, 28.53], [-4.4, 4.47, 28.78], [-0.9, 0.89, 28.44], [-3.0, 7.18, 26.81], [-3.67, 2.26, 26.58], [-0.23, 5.77, 26.65], [-0.92, 0.93, 24.85], [-2.97, 7.09, 24.71], [-3.69, 2.37, 24.53], [-4.38, 4.42, 22.95], [-0.97, 1.08, 22.8], [-1.64, 3.1, 22.67], [-3.69, 2.4, 20.9], [-4.42, 4.53, 20.88], [-0.95, 1.04, 20.69], [-3.09, 7.2, 19.06], [-3.68, 2.3, 18.79], [-0.38, 5.83, 18.97], [0.42, 3.8, 28.53], [-0.26, 5.85, 28.78], [-2.28, 5.02, 28.44], [-1.62, 3.04, 26.81], [0.47, 3.64, 26.58], [-4.37, 4.39, 26.65], [-2.3, 5.06, 24.85], [-1.59, 2.95, 24.71], [0.45, 3.75, 24.53], [-0.23, 5.76, 23.01], [-2.35, 5.21, 22.81], [-3.03, 7.25, 22.67], [0.45, 3.8, 20.99], [-0.28, 5.91, 20.99], [-2.33, 5.13, 20.71], [-1.58, 3.14, 19.07], [0.42, 3.82, 18.93], [-4.29, 4.21, 18.87]], "relaxed_positions_A": [[-1.38, 4.13, 7.06], [-2.75, 2.76, 8.98], [-1.38, 4.13, 10.91], [-2.76, 2.76, 12.85], [-1.41, 4.13, 14.81], [-2.74, 2.76, 16.78], [-1.38, 6.89, 7.06], [-2.75, 5.51, 8.98], [-1.38, 6.89, 10.91], [-2.75, 5.51, 12.82], [-1.41, 6.9, 14.81], [-2.69, 5.51, 17.02], [-4.13, 4.13, 7.06], [-5.51, 2.76, 8.98], [-4.13, 4.13, 10.91], [-5.51, 2.75, 12.85], [-4.12, 4.14, 14.84], [2.68, 5.52, 16.76], [1.38, 4.13, 7.06], [0.0, 2.76, 8.98], [1.38, 4.13, 10.91], [0.01, 2.75, 12.84], [1.41, 4.08, 14.81], [0.02, 2.74, 16.83], [-1.38, 1.38, 7.06], [0.0, 5.51, 8.98], [-1.38, 1.38, 10.91], [0.0, 5.51, 12.87], [-1.35, 1.41, 14.78], [0.01, 5.51, 16.6], [-3.77, 2.48, 28.59], [-4.45, 4.53, 28.84], [-0.96, 0.94, 28.5], [-3.05, 7.23, 26.86], [-3.72, 2.32, 26.63], [-0.29, 5.83, 26.71], [-0.97, 0.98, 24.9], [-3.03, 7.14, 24.77], [-3.74, 2.42, 24.59], [-4.44, 4.49, 23.0], [-0.98, 1.04, 22.82], [-1.66, 3.11, 22.71], [-3.72, 2.42, 20.95], [-4.44, 4.48, 20.92], [-1.03, 1.11, 20.71], [-3.17, 7.23, 19.08], [-3.76, 2.4, 18.84], [-0.43, 5.98, 18.95], [0.36, 3.86, 28.59], [-0.32, 5.91, 28.84], [-2.33, 5.07, 28.5], [-1.68, 3.1, 26.86], [0.41, 3.7, 26.63], [-4.42, 4.45, 26.71], [-2.35, 5.12, 24.9], [-1.65, 3.01, 24.77], [0.39, 3.8, 24.59], [-0.28, 5.81, 23.03], [-2.36, 5.17, 22.83], [-3.07, 7.24, 22.7], [0.39, 3.79, 21.07], [-0.29, 5.86, 20.99], [-2.37, 5.17, 20.74], [-1.57, 3.2, 19.06], [0.37, 3.87, 19.03], [-4.34, 4.3, 18.88]], "largest_force_eV_per_A": 0.077}, "run_times": ["structure search with the learned potential PET-MAD and D3 (66 atoms): 110 s on 16 vCPUs (AMD EPYC).", "r²SCAN+rVV10 relaxation of a slab in our DFT code, 3 runs (30 to 66 atoms): 45 to 742 s each on 16 vCPUs (Intel Xeon).", "r²SCAN+rVV10 single point of a slab in our DFT code, 3 runs (30 to 66 atoms): 58 to 169 s each on 16 vCPUs (Intel Xeon)."]}